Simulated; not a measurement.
{"formula": "YMoF6", "space_group": "R-3", "property": "refractive index and optical absorption", "method": {"name": "r²SCAN+U by independent particles, moved to HSE06's gap, without excitons, local fields, phonons or spin–orbit coupling", "program": "dft", "known_error": "We have no test on magnets, and in our tests on 54 other crystals with direct gaps over 1.2 eV, it missed the refractive index measured below the gap by 3% on average."}, "notes": ["In a magnet one shift for all transitions is crude, and those within an ion's own shell, which colour many such crystals, are missing.", "The onsets share the error of HSE06's gap. In our one test on a magnet of a 4d or 5d metal HSE06's gap was about 2 eV wider than the measured one, and in 44 magnetic insulators of 3d metals it missed by 0.7 eV on average.", "The remaining notes are on the crystal's structure and ground state.", "The gap in r²SCAN+U may be too narrow, but a U on Mo or W can also open a gap in a crystal that is really a metal.", "r²SCAN+U can choose the wrong magnetic order, or give one to a crystal that really has none."], "values": {"refractive_index_at_long_wavelengths": 1.49, "electronic_permittivity": 2.22, "refractive_index_at_589_nm": 1.5, "refractive_index_at_589_nm_by_polarisation": {"across c": 1.5, "along c": 1.51}, "birefringence_at_long_wavelengths": 0.003, "birefringence_at_589_nm": 0.003, "abbe_number": 51, "onset_of_direct_absorption_at_1_per_μm_eV": 4.75, "onset_above_band_gap_eV": 0.11, "onset_of_direct_absorption_at_10_per_μm_eV": 5.95, "direct_absorption_at_589_nm_per_μm": 0, "efficiency_of_an_ideal_solar_cell_0.5_μm_thick_by_direct_absorption_percent": 0.0}, "structure": {"cell": {"a": 5.802, "c": 14.71}, "sites": [["Y", "3a", 0, 0, 0], ["Mo", "3b", 0, 0, 0.5], ["F", "18f", 0.0094, 0.4328, 0.2479]], "relaxed_in": "r²SCAN+U (U = 2.7 eV on Mo)", "starting_structure": "a calculated one from the Alexandria database"}, "ground_state": {"method": "r²SCAN+U", "program": "dft", "energy_above_hull_meV_per_atom": 53, "magnetic_order": "antiferromagnetic"}, "notes_on_the_results": {"notes": ["Every transition is moved down by 0.45 eV, which makes the least direct gap 4.65 eV, as in HSE06. That is also its band gap, to within 0.02 eV.", "The transition across r²SCAN+U's least direct gap is forbidden or nearly so: its Kane energy 2|p|²/m is under 0.01 eV. No transition at that point up to 3.0 eV higher has a mean Kane energy of 1 eV.", "Up to 12 eV, the mean ε₂, smoothed, has peaks of 0.17 at 4.8 eV, 0.81 at 6.1 eV, 2.9 at 8.4 eV and 4.3 at 9.4 eV."]}, "run_times": {"this_property": ["HSE06 single point with band energies (16 atoms, 25 k-points, bands at 4 k-points, spin-polarised): 43 s on 16 vCPUs (Intel Xeon Platinum 8488C).", "PBEsol+U single point (16 atoms, 16 k-points, spin-polarised): 6 s on 4 vCPUs (Intel Xeon 6975P-C).", "HSE06 single point (16 atoms, 25 k-points, spin-polarised): 63 s on 16 vCPUs (AMD EPYC).", "r²SCAN+U single point with independent-particle optics, 2 runs (16 atoms, 196 k-points, spin-polarised): 39 s (1 k-point for the optics, 55 empty bands) and 7.9 min (77 empty bands) on 16 vCPUs (AMD EPYC).", "Together these used 2.8 vCPU-hours."]}}